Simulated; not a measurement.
{"formula": "CaZnO2", "space_group": "Pna2_1", "property": "point defect", "of": {"defect": "Li on Zn's site"}, "method": {"name": "r²SCAN supercell at one k-point, searched from several starting structures in PBEsol, corrected for its size, and set against HSE06's band edges", "program": "VASP 6.6.1, with our DFT code for the band edges and the permittivity, and pydefect 0.10.1 for the correction", "known_error": "Twenty-four acceptors' levels were 0.26 eV from measured ones on average, and mostly too deep, and localised holes were up to 0.8 eV too deep; formation energies were 0.5 eV off for Schottky and Frenkel pairs, nearly all in halides, and a like calculation of neutral oxygen vacancies was 0.8 eV off."}, "notes": ["Charges from +1 to −1 were calculated, in a supercell of 64 atoms whose images lie 10.3 Å apart. There, at one mean-value k-point, away from Γ, VASP relaxed ten defect structures with PBEsol, and then, with r²SCAN, the best at each charge that the defect held. A relaxation stops, often at its first step in the second functional, once it is predicted to gain under 4 meV more in the first or 8 meV in the second, and that gain is counted. One that runs out of steps may have up to 50 meV left. The size correction (after Kumagai and Oba) uses a static permittivity of 7.2 to 11.1 by axis.", "This Li has no valence electron left to give once the defect's charge is −1, so at +1 the further holes are on the host's atoms. Only the nearest neighbours are listed, so longer bonds may be left out. HSE06 often makes so wide a gap too narrow, by a few tenths of an eV or, in the widest, by over 2 eV, so levels may lie further from one edge or both than is given, and one just inside the true gap may be missed. The edges' error also passes into the formation energies of charged states, and of those with a shallow or localised carrier.", "The remaining notes are on the crystal's structure and ground state.", "The gap in r²SCAN is typically 20 to 30% too narrow, by our tests."], "caution": "Some of these results are doubtful; see the notes after them.", "values": {"host_band_gap_eV": 3.84, "stable_charges": [1, 0, -1], "transition_levels": [{"charges": "+1/0", "above_valence_band_eV": null, "below_conduction_band_eV": null}, {"charges": "0/-1", "above_valence_band_eV": 1.15, "below_conduction_band_eV": 2.69, "kind": "hole localised at the defect"}], "formation_energy_with_fermi_level_at_valence_band_top_eV": {"+1": 0.87, "0": 1.38, "-1": 2.53}, "formation_energy_with_fermi_level_in_mid_gap_eV": 0.61, "growth_for_these_energies": {"favours_the_defect": "most", "chemical_potentials_from_elements_at_0_K_eV": {"Li": -2.47, "Zn": -2.17}, "in_equilibrium_with": ["the phases into which the crystal would decompose, in its place", "O₂ gas at 1000 K and 1 bar", "solid ZnO from the Materials Project", "solid Li₁₀Zn₄O₉ from the Materials Project"]}, "unpaired_electrons": {"+1": 0, "0": 1, "-1": 0}, "capture_of_a_carrier": {"charge_before": 0, "captures": "electron", "zero_phonon_line_eV": 2.69, "relaxation_energy_eV": 0.81, "mean_phonon_energy_meV": 57, "huang_rhys_factor": 14.3, "classical_barrier_to_nonradiative_capture_eV": 1.09, "emission_peak_if_radiative_eV": 1.88, "emission_width_at_300_K_eV": 0.56}}, "structure": {"cell": {"a": 6.136, "b": 7.158, "c": 5.151}, "sites": [["Ca", "4a", 0.1047, 0.1218, 0], ["Zn", "4a", 0.0729, 0.6293, 0.019], ["O", "4a", 0.047, 0.6073, 0.4016], ["O", "4a", 0.1031, 0.1405, 0.4508]], "relaxed_in": "r²SCAN", "starting_structure": "a calculated one from the Alexandria database"}, "ground_state": {"method": "r²SCAN", "program": "our DFT code", "energy_above_hull_meV_per_atom": 91, "magnetic_order": "none"}, "notes_on_the_results": {"notes": ["Aligned by the mean electrostatic potential, HSE06's valence-band top lies 0.80 eV below r²SCAN's, and its conduction-band bottom 0.34 eV above r²SCAN's, whose gap is 2.71 eV with the supercell's settings. Unless it is said below, a deep level stays put while those edges move, so its depth changes by that edge's shift.", "The level (+1/0) isn't settled, since if the localised hole comes out too deep, it comes out too near the valence band. The crossing (+1/−1) doesn't depend on that, and lies 0.83 eV above the valence-band top. At the level (0/−1) the hole is localised on and around one O (one with 2 Ca, 1 Li and 1 Zn neighbours). Its energy is taken from the orbital that it empties, in the distorted cell with that orbital filled, since r²SCAN would spread it out, and moves with the valence-band top from r²SCAN to HSE06.", "At a charge of −1, it has 4 O at 1.92 to 2.15 Å, where Zn had 4 O at 1.94 to 2.02 Å. At a charge of +1, it has 4 O at 1.85 to 2.01 Å, where Zn had 4 O at 1.94 to 2.02 Å, and lies 0.3 Å off the site, and one O atom has moved 1.0 Å off its site, and two O have formed a bond of 1.52 Å. At a charge of 0 the defect has the localised hole. 47% of its orbital is on one O, with 20% on one Zn and 19% in all on two more O nearby. The first O's bond to Li, of 1.92 Å, lengthens by 0.11 Å, its bond to Zn, of 1.94 Å, hardly changes, and its 2 bonds to Ca, of 2.17 Å, lengthen by 0.10 Å.", "These energies put the crystal 91 meV per atom above its competing phases of other formulas, so it is taken as level with them, which narrows the chemical potentials' range or fixes them.", "At a charge of 0 the defect can capture an electron from the conduction-band bottom, which frees 2.69 eV. The atoms then move, by 2.0 amu^½ Å in mass-weighted distance, and give 0.81 eV to phonons, so the emission peaks at 1.88 eV. Of that relaxation, 0.32 eV is the correction for the cell's size, mostly for the ions' polarisation beyond it. The motion and its forces are only those within the cell. By the forces that set off that motion, the phonons' mean energy is 57 meV, and so the Huang–Rhys factor is 14. That makes the band 0.50 eV wide at half its height in the cold, and 0.56 eV at 300 K. The two states' parabolas cross 1.1 eV up, which is the classical barrier to capture without light. Any error in HSE06's gap passes into these energies. Stiff modes rule the phonons' mean energy, so the Huang–Rhys factor is a lower bound. In our tests in GaN, this method's emission peaks were 0.15 to 0.9 eV too low.", "By this method a hole also traps itself in the perfect crystal, by 0.40 eV, so no more than the rest of its depth binds it to the defect.", "These numbers aren't settled, and are only for information. Counted from the valence-band top, the runs put the level (+1/0) at 0.51 eV.", "O₂ is taken as no richer than at 1000 K and 1 bar, and all else is at 0 K. With the Fermi level less than 1.31 eV below the conduction-band bottom its energy is below zero, so it would form until it had pushed the Fermi level back. No growth is in equilibrium with so unstable a crystal. Its own atoms' chemical potentials are on average 0.09 eV higher than those that are used, and one element's may be many times that, which would shift the formation energies, but not the levels.", "The remaining notes are on the crystal's structure and ground state.", "Another structure of this formula, one built by analogy with a form of SrZnO₂, in space group Pnma, lies 57 meV per atom below the crystal."]}, "run_times": {"this_property": ["Our DFT code, r²SCAN single point (16 atoms, 48 k-points): 12 s on 4 vCPUs (AMD EPYC).", "Our DFT code, HSE06 single point with band energies (16 atoms, 54 k-points, bands at 1 k-point): 81 s on 16 vCPUs (AMD EPYC).", "Our DFT code, r²SCAN single point with band energies (16 atoms, 96 k-points, bands at 4 k-points): 17 s on 4 vCPUs (AMD EPYC).", "Our DFT code, r²SCAN DFPT Γ-point phonons, permittivity and Born charges with their ground state (16 atoms, 72 k-points, further k-points of its own for the field's response): 51 s on 16 vCPUs (AMD EPYC).", "pydefect, finite-size charge corrections, 17 runs: 2 to 3 s each on 4 vCPUs, summing to 36 s.", "Its runs, timed or not, include those on the perfect crystal, and any on an element, but not those behind its hull of competing phases."]}}